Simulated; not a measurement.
{"property": "hyperfine couplings of a paramagnetic defect, as ESR and ENDOR would see them", "host": "Hf₀.₅Zr₀.₅O₂ in hafnia's polar orthorhombic form, with Hf and Zr in alternate (001) planes", "formula": "HfZrO4", "defect": "Al on a site of Hf next to Y on a site of Zr", "symbol": "Al_Hf–Y_Zr", "charge": -1, "spin_S": "1/2", "method": "Every coupling is calculated by DFT, and not measured, in the plane-wave PAW program VASP 6.6.1 (a patched build), with the tensors as in Szász, Hornos, Marsman and Gali (Phys. Rev. B 88, 075202). Each is under its method's name: the screened hybrid HSE06; DD-PBE0, an unscreened hybrid with a share of 1/ε∞ = 0.205 of exact exchange (with ε∞ from r²SCAN in our DFT code); the meta-GGA r²SCAN; or the GGA PBEsol. With less exact exchange a trapped carrier tends to spread further. The cell has 144 sites, on r²SCAN's lattice from our DFT code, with the Γ point alone, a cutoff of 400 eV and the PAW files Al_GW, Hf_sv, O, Y_sv and Zr_sv_GW. The starting structure and the spin came from an earlier search over sites, shapes and spins, in r²SCAN and HSE06 in our DFT code. HSE06 relaxed it at that spin, aiming at forces under 0.05 eV/Å. Each method was then made self-consistent at that one structure and spin, from HSE06's orbitals. The contact term includes VASP's perturbative term for the core's polarisation at O, which VASP finds with a GGA's potential in every method. It leaves out the frozen core's polarisation at Al, Hf, Y and Zr. No quadrupole coupling is given for Hf, as the field gradient there depends too much on the PAW file or on spin–orbit coupling. The calculation is scalar-relativistic, with no spin–orbit coupling, and so has no g shift and no orbital term. It has no vibrations either. Nuclear spins, moments and abundances are from EasySpin's table, after Stone (IAEA INDC(NDS)-0658 and 0650).", "lab_check": "For nuclei other than transition-metal guests' own, the method passed its check against 73 measured couplings of 45 centres: HSE06's median error in a coupling's size was 7%, with 65 within 30%. DD-PBE0's was 7%, r²SCAN's 10% and PBEsol's 19%. HSE06's median error in 16 measured quadrupole couplings' sizes was 8%, and 58 of 71 centres had the point group of their source's model. Signs weren't checked, and many of the measured values were read from abstracts or from others' tables. Another 8 measured centres have no finished calculation.", "known_error": "In tests in HSE06 on a few centres, the largest coupling of the atom with the most spin changed by up to 7% in a cell twice as large (5 centres, in SiC, AlN, Si₃N₄ and HfO₂), by up to 3% with a higher cutoff and finer grids (9 centres), and by under 1% when relaxed further (10). In the first two of those tests, weaker couplings changed by up to 11% and 6%. All of those were at the Γ point. For five more centres in smaller cells of InGaZnO₄, In₂O₃ and ZnO, three of them at a mean-value point, the higher cutoff and finer grids changed none by over 4%. In narrower gaps the spin reaches further, and the errors are larger: for Se⁺ in Si, in PBEsol, 512 sites on a mesh changed the nearest Si's coupling by about 20%, and a weaker one by over a factor of two. Each PAW file was tested on a few small radicals or free ions, against all-electron X2C in PySCF in the same functional, with the coupling's operator by our own code. Each isotope below has VASP's error in a for the worst test with s-like spin, and for the worst with pure p or d spin, whose a comes from polarisation alone, where there was such a test. Those errors are percentages of the all-electron HSE06 value, and a positive one lies on the side away from zero. With p or d spin, much of r²SCAN's and PBEsol's difference from HSE06 in a is this error in the core's treatment, so b and the atoms' spins compare the functionals more fairly. The field gradients weren't tested in that way. Quadrupole couplings of B, Zn, Ga, Ge and In may be somewhat off. Searching 61 defects again, with three times the random moves, found a lower state at 7 of their 183 stable charges (4%).", "definitions": "Couplings are for H = S·A·I, with the state's whole spin S, and include the sign of the isotope's magnetic moment. The isotropic part a is the contact term. The axial part b is half of the dipolar principal value of largest size, so an axial tensor has a + 2b along its axis and a − b across it. At g = 2, 28.0 MHz splits a line by 1 mT. Vzz is the electric field gradient's principal value of largest size, and η is |Vxx − Vyy|/|Vzz|. In the methods other than HSE06, b and Vzz are from the principal values whose axes lie nearest to HSE06's. An atom's spin is the net spin, in electrons, of all the space that is nearer to it than to any other atom, so a vacancy's is shared among its neighbours. The parts by angular momentum are those within its PAW sphere, which misses much of a diffuse orbital and can take in some of a neighbour's. Places are in Å from the defect's middle. They and the axes are in the Cartesian frame of the primitive cell below. A small v is a vacancy.", "notes": ["In the search this charge was never the lowest, at any Fermi level in the gap, so it would be seen only out of equilibrium, as after light or irradiation.", "The quadrupole coupling of Al may be somewhat too small, through its PAW file.", "A small a of Zr is rough, and wasn't used in finding the point group. The couplings were calculated with VASP's fine grid doubled. "], "structure_in_HSE06": {"in_words": "One Al lies 0.35 Å from a 7-fold site of Hf, with 6 O at 1.91 to 2.02 Å. One Y lies on a 7-fold site of Zr, with 7 O at 2.13 to 2.45 Å. Those two atoms are 3.91 Å apart.", "atoms_as_element_x_y_z_spin": ["Al 0.25 -1.35 1.40 -0.01", "Y -0.25 1.35 -1.40 0.00", "O 0.55 -0.32 2.98 0.01", "O -0.84 0.01 0.57 0.81", "O 1.33 -2.61 2.42 0.00", "O -1.22 -2.28 2.27 0.00", "O 1.61 -0.23 0.47 0.10", "O 0.96 -2.58 -0.03 0.00", "O 0.62 -0.40 -2.25 0.00", "O 1.13 2.45 -0.06 0.00", "O -2.12 0.33 -2.19 0.00", "O -1.41 2.82 -2.70 0.00", "O -1.58 2.67 -0.04 0.00", "O 1.35 2.47 -2.70 0.00", "O -1.74 -2.49 -0.28 0.01"]}, "spin_on_all_atoms_by_element": {"HSE06": {"Al": -0.01, "Hf": -0.01, "O": 1.03, "Y": 0.0, "Zr": -0.01}, "DD-PBE0": {"Al": -0.01, "Hf": -0.01, "O": 1.03, "Y": 0.0, "Zr": -0.01}, "r²SCAN": {"Al": -0.01, "Hf": -0.01, "O": 1.03, "Y": 0.0, "Zr": -0.01}, "PBEsol": {"Al": -0.01, "Hf": -0.01, "O": 1.02, "Y": 0.0, "Zr": -0.01}}, "isotopes": {"²⁷Al": {"I": "5/2", "γ/2π_MHz/T": 11.103, "Q_barn": 0.1466, "natural_abundance_percent": 100.0, "tests_on_radicals": {"with s-like spin": {"all_electron_a_in_HSE06_MHz": 640, "VASP's_error_percent": {"HSE06": -1, "r²SCAN": -5, "PBEsol": 0}}, "with pure p spin": {"all_electron_a_in_HSE06_MHz": -118, "VASP's_error_percent": {"HSE06": 4, "r²SCAN": 11, "PBEsol": -4}}, "VASP's_error_in_b_in_HSE06_percent": 0}}, "⁸⁹Y": {"I": "1/2", "γ/2π_MHz/T": -2.095, "natural_abundance_percent": 100.0, "tests_on_radicals": {"with pure d spin": "none", "with s-like spin": {"all_electron_a_in_HSE06_MHz": -782, "VASP's_error_percent": {"HSE06": 3, "r²SCAN": 4, "PBEsol": 3}}, "VASP's_error_in_b_in_HSE06_percent": 8}}, "¹⁷O": {"I": "5/2", "γ/2π_MHz/T": -5.774, "Q_barn": -0.0256, "natural_abundance_percent": 0.038, "tests_on_radicals": {"with s-like spin": {"all_electron_a_in_HSE06_MHz": -275, "VASP's_error_percent": {"HSE06": 3, "r²SCAN": 15, "PBEsol": 6}}, "with pure p spin": {"all_electron_a_in_HSE06_MHz": -58.8, "VASP's_error_percent": {"HSE06": 5, "r²SCAN": 69, "PBEsol": 19}}, "VASP's_error_in_b_in_HSE06_percent": 2}}, "¹⁷⁷Hf": {"I": "7/2", "γ/2π_MHz/T": 1.728, "Q_barn": 3.37, "natural_abundance_percent": 18.6, "tests_on_radicals": {"with pure d spin": "none", "with s-like spin": {"all_electron_a_in_HSE06_MHz": 511, "VASP's_error_percent": {"HSE06": 10, "r²SCAN": 10, "PBEsol": 12}}, "VASP's_error_in_b_in_HSE06_percent": -7}}, "⁹¹Zr": {"I": "5/2", "γ/2π_MHz/T": -3.975, "Q_barn": -0.176, "natural_abundance_percent": 11.22, "tests_on_radicals": {"with pure d spin": {"all_electron_a_in_HSE06_MHz": 241, "VASP's_error_percent": {"HSE06": 16, "r²SCAN": 58}}, "with s-like spin": {"all_electron_a_in_HSE06_MHz": -255, "VASP's_error_percent": {"HSE06": -12, "r²SCAN": -9, "PBEsol": -10}}, "VASP's_error_in_b_in_HSE06_percent": 0}}}, "about_the_shells": "No symmetry was imposed on the runs. The approximate point group has those of the crystal's operations that keep the nearby atoms within 0.07 Å (0.2 Å in a flexible network, if its bonds match), and the main spins and their couplings within 15%, in HSE06 or on a mesh if one was run. Spins and tensors are averaged over it, since the supercell and its k-point often have less symmetry than the defect. Where they split like nuclei by more than that, the group found is too low. A shell is the nuclei of one element that lie about as far from the defect's middle and whose principal values match within about 5% of the largest, by symmetry or by chance. Its values are their mean, and its place, neighbours and axis are those of one of them. Only the defect's own atoms, those with the most spin and the most strongly coupled are given, and none that lies nearly as close to the defect's image in the next cell. The values are for one frozen structure, whose spin can be gathered on fewer atoms than ESR finds. A real centre that hops or tunnels between like distortions shows their average, and one on another of the host's sites may differ.", "approximate_point_group": "C1", "shells": [{"nucleus": "²⁷Al", "count": 1, "role": "the defect's own", "place_Å": "0.25 -1.35 1.40", "from_the_nearest_atom_with_the_most_spin_Å": 1.93, "neighbours": "6 O at 1.91 to 2.02 Å", "spin_on_each_atom": {"HSE06": -0.009, "DD-PBE0": -0.008, "r²SCAN": -0.009, "PBEsol": -0.007}, "spin_in_its_sphere_in_HSE06": {"s": -0.003, "p": -0.005, "d": -0.001}, "isotropic_a_MHz": {"HSE06": -26.1, "DD-PBE0": -25.6, "r²SCAN": -25.2, "PBEsol": -23.2}, "axial_b_MHz": {"HSE06": 1.02, "DD-PBE0": 1.0, "r²SCAN": 0.81, "PBEsol": 0.75}, "principal_values_in_HSE06_MHz": [-27.2, -26.9, -24.0], "axis_of_b_in_HSE06": "-0.55 0.77 -0.31", "quadrupole_coupling_eQVzz/h_MHz": {"HSE06": 3.18, "DD-PBE0": 3.19, "r²SCAN": 3.09, "PBEsol": 3.34}, "η_in_HSE06": 0.67}, {"nucleus": "⁸⁹Y", "count": 1, "role": "the defect's own", "place_Å": "-0.25 1.35 -1.40", "from_the_nearest_atom_with_the_most_spin_Å": 2.45, "neighbours": "7 O at 2.13 to 2.45 Å", "spin_on_each_atom": {"HSE06": -0.003, "DD-PBE0": -0.003, "r²SCAN": -0.003, "PBEsol": -0.003}, "spin_in_its_sphere_in_HSE06": {"d": -0.004}, "isotropic_a_MHz": {"HSE06": 1.1, "DD-PBE0": 0.98, "r²SCAN": 0.94, "PBEsol": 0.54}, "axial_b_MHz": {"HSE06": -0.49, "DD-PBE0": -0.5, "r²SCAN": -0.49, "PBEsol": -0.51}, "principal_values_in_HSE06_MHz": [1.65, 1.55, 0.11], "axis_of_b_in_HSE06": "-0.07 -0.50 0.86"}, {"nucleus": "¹⁷O", "count": 1, "role": "the one with the most spin in HSE06", "place_Å": "-0.84 0.01 0.57", "neighbours": "1 Al at 1.93 Å, 1 Hf at 2.37 Å and 1 Y at 2.45 Å", "spin_on_each_atom": {"HSE06": 0.811, "DD-PBE0": 0.787, "r²SCAN": 0.736, "PBEsol": 0.617}, "spin_in_its_sphere_in_HSE06": {"s": 0.012, "p": 0.66}, "isotropic_a_MHz": {"HSE06": -49.0, "DD-PBE0": -44.5, "r²SCAN": -92.3, "PBEsol": -26.4}, "core's_part_of_a_in_HSE06_MHz": 105, "axial_b_MHz": {"HSE06": -123, "DD-PBE0": -119, "r²SCAN": -113, "PBEsol": -92.4}, "principal_values_in_HSE06_MHz": [-294, 74.1, 72.9], "axis_of_b_in_HSE06": "0.87 0.48 0.12", "quadrupole_coupling_eQVzz/h_MHz": {"HSE06": -13.4, "DD-PBE0": -13.0, "r²SCAN": -11.9, "PBEsol": -9.29}, "η_in_HSE06": 0.31}, {"nucleus": "¹⁷O", "count": 1, "place_Å": "1.61 -0.23 0.47", "from_the_nearest_atom_with_the_most_spin_Å": 2.47, "neighbours": "1 Al at 1.98 Å, 1 Hf at 2.05 Å and 1 Zr at 2.21 Å", "spin_on_each_atom": {"HSE06": 0.105, "DD-PBE0": 0.117, "r²SCAN": 0.137, "PBEsol": 0.171}, "spin_in_its_sphere_in_HSE06": {"s": 0.004, "p": 0.093}, "isotropic_a_MHz": {"HSE06": -23.4, "DD-PBE0": -22.8, "r²SCAN": -30.1, "PBEsol": -18.4}, "core's_part_of_a_in_HSE06_MHz": 15.1, "axial_b_MHz": {"HSE06": -18.0, "DD-PBE0": -19.7, "r²SCAN": -22.6, "PBEsol": -26.6}, "principal_values_in_HSE06_MHz": [-59.4, -5.62, -5.18], "axis_of_b_in_HSE06": "0.94 -0.32 0.06", "quadrupole_coupling_eQVzz/h_MHz": {"HSE06": -1.45, "DD-PBE0": -1.5, "r²SCAN": -1.6, "PBEsol": -1.96}, "η_in_HSE06": 0.41}, {"nucleus": "¹⁷O", "count": 1, "place_Å": "-3.41 -0.28 0.42", "from_the_nearest_atom_with_the_most_spin_Å": 2.59, "neighbours": "2 Hf at 2.02 to 2.22 Å and 1 Zr at 2.18 Å", "spin_on_each_atom": {"HSE06": 0.071, "DD-PBE0": 0.077, "r²SCAN": 0.089, "PBEsol": 0.113}, "spin_in_its_sphere_in_HSE06": {"s": 0.002, "p": 0.064}, "isotropic_a_MHz": {"HSE06": -15.1, "DD-PBE0": -14.4, "r²SCAN": -19.1, "PBEsol": -10.6}, "core's_part_of_a_in_HSE06_MHz": 10.5, "axial_b_MHz": {"HSE06": -12.5, "DD-PBE0": -13.4, "r²SCAN": -15.2, "PBEsol": -17.8}, "principal_values_in_HSE06_MHz": [-40.1, -2.77, -2.5], "axis_of_b_in_HSE06": "0.99 -0.14 0.10", "quadrupole_coupling_eQVzz/h_MHz": {"HSE06": 1.74, "DD-PBE0": 1.71, "r²SCAN": 1.64, "PBEsol": 1.64}, "η_in_HSE06": 0.59}, {"nucleus": "¹⁷⁷Hf", "count": 1, "place_Å": "-2.65 1.41 1.22", "from_the_nearest_atom_with_the_most_spin_Å": 2.37, "neighbours": "7 O at 2.02 to 2.37 Å", "spin_on_each_atom": {"HSE06": -0.01, "DD-PBE0": -0.009, "r²SCAN": -0.01, "PBEsol": -0.008}, "spin_in_its_sphere_in_HSE06": {"d": -0.009}, "isotropic_a_MHz": {"HSE06": -12.2, "DD-PBE0": -11.9, "r²SCAN": -12.5, "PBEsol": -11.1}, "axial_b_MHz": {"HSE06": -0.36, "DD-PBE0": -0.34, "r²SCAN": -0.36, "PBEsol": -0.3}, "principal_values_in_HSE06_MHz": [-12.9, -12.1, -11.6], "axis_of_b_in_HSE06": "-0.56 0.80 0.24"}, {"nucleus": "¹⁷⁷Hf", "count": 1, "place_Å": "-5.24 -1.30 1.16", "from_the_nearest_atom_with_the_most_spin_Å": 4.63, "neighbours": "7 O at 2.03 to 2.28 Å", "spin_on_each_atom": {"HSE06": 0.001, "DD-PBE0": 0.001, "r²SCAN": 0.001, "PBEsol": 0.001}, "isotropic_a_MHz": {"HSE06": 3.19, "DD-PBE0": 3.34, "r²SCAN": 3.45, "PBEsol": 3.17}, "axial_b_MHz": {"HSE06": 0.7, "DD-PBE0": 0.75, "r²SCAN": 0.82, "PBEsol": 1.0}, "principal_values_in_HSE06_MHz": [4.58, 2.51, 2.47], "axis_of_b_in_HSE06": "0.80 0.41 -0.44"}, {"nucleus": "⁹¹Zr", "count": 1, "place_Å": "-2.95 -1.33 -1.43", "from_the_nearest_atom_with_the_most_spin_Å": 3.2, "neighbours": "7 O at 2.00 to 2.31 Å", "spin_on_each_atom": {"HSE06": -0.003, "DD-PBE0": -0.003, "r²SCAN": -0.003, "PBEsol": -0.003}, "spin_in_its_sphere_in_HSE06": {"d": -0.002}, "isotropic_a_MHz": {"HSE06": 1.62, "DD-PBE0": 1.53, "r²SCAN": 1.52, "PBEsol": 1.54}, "axial_b_MHz": {"HSE06": -0.08, "DD-PBE0": -0.09, "r²SCAN": -0.12, "PBEsol": -0.21}, "principal_values_in_HSE06_MHz": [1.73, 1.67, 1.47], "axis_of_b_in_HSE06": "0.23 0.16 0.96", "quadrupole_coupling_eQVzz/h_MHz": {"HSE06": 46.0, "DD-PBE0": 46.0, "r²SCAN": 45.3, "PBEsol": 45.4}, "η_in_HSE06": 0.52}], "agreement_between_methods": {"about": "Each is against HSE06. The overlap is 1 − Σ|s − s′|/Σ(|s| + |s′|) over all atoms, and is 1 where their spins are the same. The counts and the mean are over the shells above that have a principal value of 5 MHz or more in HSE06, and the mean is of the changes' sizes, in the principal value whose axis lies nearest to that of HSE06's largest. DD-PBE0 has nearly HSE06's share of exact exchange in this host, so their agreement is little test.", "DD-PBE0": {"overlap_of_the_atoms'_spins": 0.98, "shells_with_the_same_sign_of_a": "5 of 5", "same_strongest_shell": true, "mean_change_in_the_largest_principal_value_percent": 3}, "r²SCAN": {"overlap_of_the_atoms'_spins": 0.93, "shells_with_the_same_sign_of_a": "5 of 5", "same_strongest_shell": true, "mean_change_in_the_largest_principal_value_percent": 13}, "PBEsol": {"overlap_of_the_atoms'_spins": 0.81, "shells_with_the_same_sign_of_a": "5 of 5", "same_strongest_shell": true, "mean_change_in_the_largest_principal_value_percent": 17}}, "host_crystal": {"space_group": "Pc", "primitive_cell_Å": ["0.0000 5.0511 0.0000", "-0.0077 0.0000 5.0781", "5.2654 0.0000 -0.0080"], "supercell_matrix": [[-2, 1, -1], [1, -2, -1], [-1, -2, 1]], "nearest_image_Å": 12.5}, "run_times": ["a rough start in PBEsol or PBEsol+U, an HSE06 relaxation, and the couplings in HSE06 and then in the three other methods, in VASP (144 atoms): 10,543 s on 16 vCPUs (AMD EPYC)."]}